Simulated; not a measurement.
{"formula": "CaMgSn5", "space_group": "Cmmm", "property": "Mössbauer parameters", "of": {"nucleus": "119Sn"}, "method": {"name": "r²SCAN", "program": "dft", "known_error": "In our tests its isomer shifts missed 27 measured ones by 0.12 mm/s on average, and its splittings were typically a quarter off, and too large for tin(II)."}, "notes": ["The parameters are for atoms at rest. Velocities are for the γ ray of 23.87 keV. The splitting has the sign of eQVzz, for the excited level's tabulated quadrupole moment Q of −132 mb (Stone, IAEA, INDC(NDS)-0833, 2021). A site's number counts its element's sites in the structure's order.", "The isomer shift is against CaSnO₃ or SnO₂, from the density at the nucleus by a straight line that is fitted to the measured shifts of 27 sites. How well it ranks similar crystals hasn't been tested.", "Spin–orbit coupling is left out, which can move the gradients at and beside Sn. In our tests it moved some heavy elements' by next to nothing, and Bi's in Bi₂Se₃ by over half.", "Where the asymmetry is near 1, the signs and Vzz's axis say little.", "The remaining notes are on the crystal's structure and ground state.", "r²SCAN puts grey tin, the reference for Sn, about 0.1 eV per atom too far below white tin, the metal (against the real difference in Mehl et al., arXiv:2010.07168). So a metal's formation energy can be about 0.1 eV too high for each Sn atom, as our fit to measured intermetallics also finds, with a wide scatter. That changes its energy above the hull only where elemental Sn is a competing phase."], "structure": {"cell": {"a": 6.31, "b": 9.628, "c": 6.424}, "sites": [["Ca", "2a", 0, 0, 0], ["Mg", "2c", 0.5, 0, 0.5], ["Sn", "2b", 0.5, 0, 0], ["Sn", "8m", 0.25, 0.25, 0.2674]], "relaxed_in": "r²SCAN", "starting_structure": "a calculated one from the Alexandria database"}, "values": {"sites": {"Sn1": {"isomer_shift_mm_per_s": 2.78, "quadrupole_splitting_mm_per_s": 1.44, "Vzz_1e21_V_per_m2": -15.7, "asymmetry": 0.82, "Vzz_axis": "along a (towards a neighbouring Ca)"}, "Sn2": {"isomer_shift_mm_per_s": 2.44, "quadrupole_splitting_mm_per_s": 0.77, "Vzz_1e21_V_per_m2": -9.24, "asymmetry": 0.22, "Vzz_axis": "at 90° to its shortest bond (to Sn)"}}, "mean_isomer_shift_mm_per_s": 2.5}, "ground_state": {"method": "r²SCAN", "program": "dft", "energy_above_hull_meV_per_atom": 160, "magnetic_order": "none"}, "notes_on_the_results": {"notes": ["By Löwdin's projections, Sn1's valence shell holds 1.67 s and 2.56 p electrons, of which the p orbital along the axis of Vzz holds 0.96 electrons, and the two across it 0.80 each on average; Sn2's valence shell holds 1.58 s and 2.77 p electrons, of which the p orbital along the axis of Vzz holds 1.06 electrons, and the two across it 0.86 each on average. These counts move charge from anions to cations, so they compare only between sites with like neighbours, and to about 0.03 electron. In our tests an imbalance of under 0.2 electron followed the gradient poorly. In a few test crystals an s electron was worth about +3.6 mm/s of shift, and a p electron −0.4."]}, "run_times": {"this_property": ["r²SCAN single point with electric field gradients, 2 runs (7 atoms): 13 s (1,024 k-points) and 22 s (1,944 k-points) on 16 vCPUs (Intel Xeon).", "r²SCAN single point (7 atoms, 480 k-points): 37 s on 4 vCPUs (Intel Xeon).", "Together these used 12 vCPU-minutes."]}}